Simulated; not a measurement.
{"step": "ScBr3* + SiI3* → ScBr2* + SiBrI3*", "face": "ScSi(010)", "about": "Part of a network of reactions for the thermal atomic layer deposition of ScSi on itself. The slab was cut from the crystal at rev-vdW-DF2's lattice (a = 3.975, b = 9.870, c = 3.658 Å), and is 7.6 Å thick, with its lowest 50% of atoms held and Sc and Si outermost. In rev-vdW-DF2 it had the lowest surface energy of 26 endings of 9 low-index faces that aren't polar, each in its smallest cell, at chemical potentials midway between those of the film's equilibria with its two neighbouring solids. In rev-vdW-DF2's tests of this slab with Cl, CO and an adatom, a finer k-mesh than the energies' moved an energy of adsorption by up to 0.01 eV (0.6%), a wider cell (where the site was the same) by 0.007 eV (0.3%), and more held layers by 0.02 eV (1.1%), where the percentages are of those energies' mean size. Its low work function can bring the program's warning of density in the vacuum, but 7.5 Å more vacuum moved the energies of HN(CH₃)₂, CH₃ and Br by at most 0.001 eV (0.1% of their binding).", "method": "Plane-wave PAW DFT in our DFT code. rev-vdW-DF2 made the structures and vibrations, from starts that learned potentials proposed, and r²SCAN+rVV10, optB88-vdW and RPBE are single points on those structures. optB88-vdW is close kin to rev-vdW-DF2, so their agreement shows little, and RPBE has no dispersion, so it binds large fragments too weakly. A star marks what is adsorbed. Each fragment is alone in its cell on a clean face, where a film that grows is crowded and rough. Energies are electronic, with no zero-point energy unless they say so. The slab is Sc32Si32, with its lowest 32 atoms held, in a cell of 1.16 nm² by 22.5 Å, with a dipole correction. Its k-mesh is 2×2 shifted for structures and 3×3 for energies, which are extrapolated from a Gaussian smearing of 0.2 eV. Each energy had a search for lower electronic states. rev-vdW-DF2's also tested for a magnet, and the other methods have spin only where it found one. Reactants and products are each at their lowest found, and apart, from runs that aren't among those timed here. For a metal complex that any cycle doses, a whole silane, H2, O2, O3 and N2O, that is only among the forms in which it lands from the gas.", "search": "The learned potential PET-MAD began 36 scans and 80 guesses with the bonds half made, and refined the lowest.", "known_errors": ["Against 9 binding energies of H, O and small molecules on Ru, Rh and Ir, derived from measurements, the mean absolute error was 0.33 eV (29% of the mean size) in rev-vdW-DF2, 0.49 (43%) in r²SCAN+rVV10, 0.33 (29%) in optB88-vdW and 0.29 (25%) in RPBE. In rev-vdW-DF2, all of them were too strong. RPBE's error is mostly that of NH₃ and two alkanes, which it binds too weakly or not at all. In rev-vdW-DF2, 7 differences between them of over 0.2 eV (0.61 on average) were 25% off, and 100% had the right sign. So rev-vdW-DF2 missed our pass mark (0.2 eV and 25%, with differences under 50% off and 85% right in sign). Trends between faces are barely tested. No measured case had a halogen, a precursor or a large ligand, or was on Mo or a compound.", "In all 26 whole reactions that were checked against tabulated enthalpies (of metal halides, carbonyls and RuO₄), all four methods put the way from the gaseous precursor to the film too far uphill, by a mean 1.6 to 1.9 eV a molecule (47% to 57% of the mean size). Their spread doesn't show this error, and how it's shared among the steps is unknown.", "A random 162 steps were searched again on PET-MAD alone, about three times as hard and from another seed. In rev-vdW-DF2 its top was over 0.1 eV lower (about 14% of a typical barrier) in 24, and that much higher in 11. Only 10 of the lower ones were converged saddles that lead to the products, and those were at most 0.5 eV lower.", "As a test of the program alone, VASP made r²SCAN+rVV10 single points on the same structures for 1099 steps of smaller fragments without spin. Its barriers differed from our DFT code's by a mean 0.004 eV (0.6% of their mean size), and by at most 0.03."], "outcome": "Its barrier is unknown, which doesn't show that the step is slow. The search with the potential found no path from these reactants to these products.", "notes": ["SiBrI3* has no energy, as it relaxed to SiBrI2* + I*."], "run_times": ["a search for a fragment's poses with the learned potential PET-MAD (68 atoms): 684 s on 16 vCPUs (Intel Xeon).", "a search for a step's saddles with the learned potential PET-MAD (72 atoms): 1,270 s on 16 vCPUs (AMD EPYC)."]}